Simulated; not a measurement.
{"formula": "La2SiO5", "space_group": "P2_1/c", "property": "core-level binding energy in X-ray photoemission", "of": {"line": "Si 2p3/2"}, "method": {"name": "HSE06 without the valence electrons' spin–orbit coupling, with a core electron taken out of one atom in a supercell of 64 atoms, and the valence electrons relaxed (ΔSCF)", "program": "dft", "known_error": "In our tests without moments, this calculation in HSE06 missed 25 measured lines of B to Ti by 0.45 eV on average, mostly on the low side."}, "notes": ["The hole leaves the supercell charged. The DFT code adds 0.58 eV for its periodic images, with the electrons' permittivity of 3.6 to 3.7 that it gives in r²SCAN.", "Counted from the valence band's top, an energy tells as much of that top as of the atom's charge, and a spectrum that is counted from the Fermi level would lie higher.", "The energies are the calculation's own, with no measured line to set their scale. In the supercell, the DFT code's search for a lower state of the electrons was off. Satellites, vibrations and surfaces are left out.", "The remaining notes are on the crystal's structure and ground state.", "The gap in r²SCAN is typically 20 to 30% too narrow, by our tests."], "caution": "The crystal's structure or ground state is in some doubt; see the notes after the results.", "values": {"binding_energy_from_the_valence_band_top_eV": 98.11, "counted_from": "the valence band's top"}, "structure": {"cell": {"a": 9.307, "b": 7.591, "c": 7.023, "beta": 108.86}, "sites": [["La", "4e", 0.0106, 0.125, 0.233], ["La", "4e", 0.3895, 0.1566, 0.0947], ["Si", "4e", 0.299, 0.5755, 0.0421], ["O", "4e", 0.112, 0.1269, 0.9531], ["O", "4e", 0.1207, 0.6313, 0.9944], ["O", "4e", 0.2916, 0.0725, 0.3674], ["O", "4e", 0.3656, 0.0372, 0.7515], ["O", "4e", 0.4087, 0.7412, 0.0529]], "relaxed_in": "r²SCAN", "starting_structure": "a calculated one from the Materials Project"}, "ground_state": {"method": "r²SCAN", "program": "dft", "energy_above_hull_meV_per_atom": 0, "magnetic_order": "none"}, "notes_on_the_results": {"notes": ["The same calculation in plain r²SCAN gives 100.54 eV. Part of that difference is the core's own, and alike in all of the element's crystals.", "The energies include +0.07 eV, by which a finer search of the k-points moves their zero in the ground state's own functional.", "The remaining notes are on the crystal's structure and ground state.", "Learned potentials relaxed some other structures of this formula and put them higher, and DFT didn't calculate them, so one may still be lower."]}, "run_times": {"this_property": ["HSE06 single point (32 atoms, 18 k-points): 43 s on 16 vCPUs (AMD EPYC).", "r²SCAN DFPT permittivity and Born charges with their ground state (32 atoms, 24 k-points, further k-points of its own for the field's response): 19 s on 16 vCPUs (AMD EPYC).", "pydefect, image-charge correction: 2 s on 4 vCPUs (AMD EPYC).", "HSE06 ΔSCF core-level binding energy from a ground state and a spin-polarised core-hole run (64 atoms, 9 k-points): 30 min on 32 vCPUs (AMD EPYC).", "r²SCAN single point (32 atoms, 18 k-points): 14 s on 4 vCPUs (AMD EPYC).", "r²SCAN ΔSCF core-level binding energy from a ground state and a spin-polarised core-hole run (64 atoms, 9 k-points): 51 s on 16 vCPUs (AMD EPYC).", "Together these used 16 vCPU-hours."]}}